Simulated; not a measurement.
{"formula": "ScZr2Ru4Al", "space_group": "R-3m", "property": "plasma frequency and Fermi velocity", "method": {"name": "r²SCAN", "program": "The DFT code and BoltzTraP2 26.3.1", "known_error": "In our tests on 28 metals, its plasma frequencies missed the measured ones by 13% in the median and were mostly too high, most of all in the magnets Fe and FeSn, at 1.7 and 2.6 times the measured."}, "notes": ["BoltzTraP2 interpolated the bands from 169 irreducible k-points. The sums over the Fermi surface are at 300 K, without spin–orbit coupling. The plasma frequency is Drude's, unscreened. All electrons are taken to have one mean free path λ, which isn't calculated. Correlations that make electrons heavier are left out."], "structure": {"cell": {"a": 4.501, "c": 21.92}, "sites": [["Sc", "3a", 0, 0, 0], ["Zr", "6c", 0, 0, 0.2463], ["Ru", "6c", 0, 0, 0.1257], ["Ru", "6c", 0, 0, 0.3773], ["Al", "3b", 0, 0, 0.5]], "relaxed_in": "r²SCAN", "starting_structure": "a calculated one from the Alexandria database"}, "values": {"plasma_frequency_eV": 4.17, "rms_fermi_velocity_1e5_m_per_s": 4.8, "resistivity_times_mean_free_path_1e-16_ohm_m2": 14.9, "lowest_plasma_frequency_eV": 4.09, "highest_plasma_frequency_eV": 4.34, "resistivity_times_mean_free_path_along_best_axis_1e-16_ohm_m2": 13.9, "resistivity_times_mean_free_path_along_worst_axis_1e-16_ohm_m2": 15.5}, "ground_state": {"method": "r²SCAN", "program": "dft", "energy_above_hull_meV_per_atom": 9, "magnetic_order": "none"}, "notes_on_the_results": {"notes": ["The plasma frequency is 4.09 eV in the ab plane and 4.34 along c, with a root mean square of 4.17. On their own k-mesh, these sums have 0.46 states per eV and atom at the Fermi level.", "The resistivity times λ is 15.5 × 10⁻¹⁶ Ω m² in the ab plane and 13.9 along c, with a harmonic mean of 14.9."]}, "run_times": {"this_property": ["r²SCAN single point with band energies, 2 runs (8 atoms, 392 k-points): 13 s (bands at 169 k-points) and 14 s (bands at 80 k-points) on 4 vCPUs (AMD EPYC).", "r²SCAN single point with band energies (8 atoms, 392 k-points, bands at 320 k-points): 13 s on 16 vCPUs (AMD EPYC).", "BoltzTraP2, band interpolation and Boltzmann transport, 2 runs (8 atoms): 5 s (3 bands, 80 irreducible k-points) and 5 s (4 bands, 169 irreducible k-points) on 4 vCPUs (AMD EPYC).", "Together these used 5.9 vCPU-minutes."]}}